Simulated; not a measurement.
{"formula": "Rb4U3Se10", "space_group": "I4/mmm", "property": "Bader charges", "method": {"name": "r²SCAN+rVV10, with Bader's analysis of the density", "program": "our DFT code", "known_error": "In our tests on over 100 crystals, our DFT code's and VASP's mean charges of an element differed by 0.01 e in the median, and by about 0.3 e at most, in perchlorates, where our DFT code's match a calculation with all the electrons."}, "notes": ["Sites are numbered by element in the order of the structure's list, and are given only where an element's atoms differ by 0.05 e or more.", "A Bader charge is not an oxidation state: in a salt it's usually smaller, and in an alloy it also counts how the atoms share the space.", "Our own script averages the atoms' charges, and gives any maximum of the density on a bond between two like atoms of a non-metal or metalloid to those atoms.", "Electrons between the atoms, as in an electride, count as an atom's unless the density has a maximum there.", "The values leave out spin–orbit coupling.", "The remaining notes are on the crystal's structure and ground state.", "A partly filled 5f shell has several states in r²SCAN, and a calculation can end in one that is up to 0.1 eV per atom above the lowest, with another gap and another ranking of the magnetic orders.", "The ground state's moments on uranium are the spins alone, without the orbital moments that spin–orbit coupling brings. The real moments on uranium, and their order, may be quite different, or they may vanish.", "r²SCAN puts the filled 5f levels of uranium too high and the empty ones too low, which can close a gap.", "r²SCAN+rVV10 can give a metal moments that are too large, or that the real one lacks, and can choose the wrong order."], "caution": "The crystal's structure or ground state is in some doubt; see the notes after the results.", "values": {"mean_charges_e": {"Rb": 0.84, "U": 1.97, "Se": -0.93}, "charges_of_unlike_sites_e": {"Se1": -0.92, "Se2": -0.89, "Se3": -0.95, "Se4": -0.94}, "mean_basin_volumes_Å3": {"Rb": 29.9, "U": 19.3, "Se": 38.6}}, "structure": {"cell": {"a": 5.438, "c": 38.611}, "sites": [["Rb", "4e", 0, 0, 0.2977], ["Rb", "4e", 0, 0, 0.4297], ["U", "2a", 0, 0, 0], ["U", "4e", 0, 0, 0.1415], ["Se", "4c", 0, 0.5, 0], ["Se", "4e", 0, 0, 0.0695], ["Se", "4e", 0, 0, 0.2089], ["Se", "8g", 0, 0.5, 0.1377]], "relaxed_in": "r²SCAN+rVV10", "starting_structure": "a calculated one from the Alexandria database"}, "ground_state": {"method": "r²SCAN+rVV10", "program": "our DFT code", "energy_above_hull_meV_per_atom": 46, "magnetic_order": "antiferromagnetic"}, "notes_on_the_results": {"notes": ["The remaining notes are on the crystal's structure and ground state.", "Against the structure on which the magnetic orders were first compared, the lowest one's relaxation shifts atoms by up to 0.04 Å.", "Spin–orbit coupling takes the ground state's density of states at the Fermi level from 0.36 to 0.69 per eV per atom. So large a change may come from a sharp peak, and is then unreliable."]}, "run_times": {"this_property": ["Our DFT code, r²SCAN+rVV10 single point with Bader charges (34 atoms, 80 k-points, spin-polarised): 2.9 min on 16 vCPUs (Intel Xeon)."]}}